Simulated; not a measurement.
{"formula": "Hf2TlC", "space_group": "P6_3/mmc", "property": "plasma frequency and Fermi velocity", "method": {"name": "r²SCAN", "program": "The DFT code and BoltzTraP2 26.3.1", "known_error": "In our tests on 28 metals, its plasma frequencies missed the measured ones by 13% in the median and were mostly too high, most of all in the magnets Fe and FeSn, at 1.7 and 2.6 times the measured."}, "notes": ["BoltzTraP2 interpolated the bands from 735 irreducible k-points. The sums over the Fermi surface are at 300 K, without spin–orbit coupling. The plasma frequency is Drude's, unscreened. All electrons are taken to have one mean free path λ, which isn't calculated. Correlations that make electrons heavier are left out."], "structure": {"cell": {"a": 3.334, "c": 14.75}, "sites": [["Hf", "4f", "1/3", "2/3", 0.5818], ["Tl", "2c", "1/3", "2/3", 0.25], ["C", "2a", 0, 0, 0]], "relaxed_in": "r²SCAN", "starting_structure": "a calculated one from the Materials Project"}, "values": {"plasma_frequency_eV": 4.19, "rms_fermi_velocity_1e5_m_per_s": 7.31, "resistivity_times_mean_free_path_1e-16_ohm_m2": 21.1, "lowest_plasma_frequency_eV": 1.85, "highest_plasma_frequency_eV": 4.96, "resistivity_times_mean_free_path_along_best_axis_1e-16_ohm_m2": 15.4, "resistivity_times_mean_free_path_along_worst_axis_1e-16_ohm_m2": 82.2}, "ground_state": {"method": "r²SCAN", "program": "dft", "energy_above_hull_meV_per_atom": 0, "magnetic_order": "none"}, "notes_on_the_results": {"notes": ["The plasma frequency is 4.96 eV in the ab plane and 1.85 along c, with a root mean square of 4.19. On their own k-mesh, these sums have 0.22 states per eV and atom at the Fermi level.", "The resistivity times λ is 15.4 × 10⁻¹⁶ Ω m² in the ab plane and 82.2 along c, with a harmonic mean of 21.1."]}, "run_times": {"this_property": ["r²SCAN single point with band energies, 2 runs (8 atoms, 432 k-points): 17 s (bands at 72 k-points) and 23 s (bands at 132 k-points) on 4 vCPUs (AMD EPYC).", "r²SCAN single point with band energies, 5 runs (8 atoms, 432 k-points): from 11 s (bands at 300 k-points) to 19 s (bands at 735 k-points) on 16 vCPUs (AMD EPYC), summing to 67 s.", "BoltzTraP2, band interpolation and Boltzmann transport, 4 runs (8 atoms, 5 bands): from 7 s (72 irreducible k-points) to 9 s (735 irreducible k-points) on 4 vCPUs (AMD EPYC), summing to 31 s.", "Together these used 23 vCPU-minutes."]}}